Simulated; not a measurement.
{"series": "Core levels after a step on amorphous Ta₂O₅ with 4.7 OH per nm²: a precursor of Zr binds at O–H and loses NMe₂ as HNMe₂", "what_changes": "the rest of the precursor", "about": "These values are gathered from the members' own records, and the series may have further members that aren't given here. A pair of members is compared in the methods that have both. The methods disagree on it if two put it in opposite orders, each by more than any stated margin, and it's otherwise too close to tell if one is within that margin. Signs are counted likewise. A percentage is null where the mean size is within the margin. Agreement between methods doesn't show that they're right.", "quantities": [{"quantity": "Zr 3d5/2 binding energy from the clean face's vacuum level, in eV", "methods_and_checks": ["Plane-wave PAW DFT in VASP 6.6.1, as the difference of total energies with and without a core hole, corrected on a surface for the hole's periodic images. Each functional takes the same structure, which r²SCAN+rVV10 in our DFT code relaxed, mostly from a learned potential's proposal. Each element's binding energies are tied to one measured line, so the functionals' agreement on their size shows little, and it's their changes between members that test them. The runs have a frozen core, and on our test molecules r²SCAN's 2p shifts of Al, Si, P and S were on average 6 to 7% larger than all-electron PySCF's, by up to 0.6 eV, and some metals' were off by as large a share or more. A small shift whose initial- and final-state parts nearly cancel can be off by a larger one. A member with unlike atoms of an element gives the sort that its note names. Unless the quantity names an element, that atom can be of another element from one member to the next, as the one that binds comes first. Outside metals each face has its own zero, its vacuum level, so a change of binding energy between faces includes that of their potentials, and spectra wouldn't show it as it stands. Members can differ in their site and coverage, and their own records have the known errors."], "members": [{"member": "Zr(NMe₂)₄", "note": "3d5/2 of Zr in C6H18N3Zr, bonded to 3 N, and to 2 O of the surface; its own record has a doubt; its sort is unchecked against measurements", "r²SCAN": 185.32, "HSE06": 185.35, "PBEsol": 185.01}, {"member": "ZrCp(NMe₂)₃", "note": "3d5/2 of Zr in C9H17N2Zr, bonded to 2 N and 5 C, and to O of the surface; its sort is unchecked against measurements", "r²SCAN": 185.63, "HSE06": 185.57, "PBEsol": 185.32}], "agreement": {"margin": 0.1, "all methods": {"on_each_member's_sign": {"agree": 2, "disagree": 0}, "on_each_pair's_order": {"agree": 1, "disagree": 0}}, "HSE06 against r²SCAN": {"on_each_member's_sign": {"agree": 2, "disagree": 0}, "on_each_pair's_order": {"agree": 1, "disagree": 0}, "mean_difference": -0.015, "mean_absolute_difference_as_percent_of_the_mean_size": 0.0, "mean_absolute_difference_in_changes_between_members_as_percent_of_their_mean_size": 29.0}, "PBEsol against r²SCAN": {"on_each_member's_sign": {"agree": 2, "disagree": 0}, "on_each_pair's_order": {"agree": 1, "disagree": 0}, "mean_difference": -0.31, "mean_absolute_difference_as_percent_of_the_mean_size": 0.2, "mean_absolute_difference_in_changes_between_members_as_percent_of_their_mean_size": 0.0}}}, {"quantity": "N 1s binding energy from the clean face's vacuum level, in eV", "methods_and_checks": ["Plane-wave PAW DFT in VASP 6.6.1, as the difference of total energies with and without a core hole, corrected on a surface for the hole's periodic images. Each functional takes the same structure, which r²SCAN+rVV10 in our DFT code relaxed, mostly from a learned potential's proposal. Each element's binding energies are tied to one measured line, so the functionals' agreement on their size shows little, and it's their changes between members that test them. The runs have a frozen core, and on our test molecules r²SCAN's 2p shifts of Al, Si, P and S were on average 6 to 7% larger than all-electron PySCF's, by up to 0.6 eV, and some metals' were off by as large a share or more. A small shift whose initial- and final-state parts nearly cancel can be off by a larger one. A member with unlike atoms of an element gives the sort that its note names. Unless the quantity names an element, that atom can be of another element from one member to the next, as the one that binds comes first. Outside metals each face has its own zero, its vacuum level, so a change of binding energy between faces includes that of their potentials, and spectra wouldn't show it as it stands. Members can differ in their site and coverage, and their own records have the known errors."], "members": [{"member": "Zr(NMe₂)₄", "note": "1s of N in C6H18N3Zr, bonded to 2 C and Zr; its own record has a doubt; its sort is unchecked against measurements", "r²SCAN": 402.56, "HSE06": 402.62, "PBEsol": 402.72}, {"member": "ZrCp(NMe₂)₃", "note": "1s of N in C9H17N2Zr, bonded to 2 C and Zr; its sort is unchecked against measurements", "r²SCAN": 402.66, "HSE06": 402.7, "PBEsol": 402.82}], "agreement": {"margin": 0.1, "all methods": {"on_each_member's_sign": {"agree": 2, "disagree": 0}, "on_each_pair's_order": {"agree": 0, "disagree": 0, "too_close_to_tell": 1}}, "HSE06 against r²SCAN": {"on_each_member's_sign": {"agree": 2, "disagree": 0}, "on_each_pair's_order": {"agree": 0, "disagree": 0, "too_close_to_tell": 1}, "mean_difference": 0.05, "mean_absolute_difference_as_percent_of_the_mean_size": 0.0, "mean_absolute_difference_in_changes_between_members_as_percent_of_their_mean_size": 20.0}, "PBEsol against r²SCAN": {"on_each_member's_sign": {"agree": 2, "disagree": 0}, "on_each_pair's_order": {"agree": 0, "disagree": 0, "too_close_to_tell": 1}, "mean_difference": 0.16, "mean_absolute_difference_as_percent_of_the_mean_size": 0.0, "mean_absolute_difference_in_changes_between_members_as_percent_of_their_mean_size": 0.0}}}, {"quantity": "C 1s binding energy from the clean face's vacuum level, in eV", "methods_and_checks": ["Plane-wave PAW DFT in VASP 6.6.1, as the difference of total energies with and without a core hole, corrected on a surface for the hole's periodic images. Each functional takes the same structure, which r²SCAN+rVV10 in our DFT code relaxed, mostly from a learned potential's proposal. Each element's binding energies are tied to one measured line, so the functionals' agreement on their size shows little, and it's their changes between members that test them. The runs have a frozen core, and on our test molecules r²SCAN's 2p shifts of Al, Si, P and S were on average 6 to 7% larger than all-electron PySCF's, by up to 0.6 eV, and some metals' were off by as large a share or more. A small shift whose initial- and final-state parts nearly cancel can be off by a larger one. A member with unlike atoms of an element gives the sort that its note names. Unless the quantity names an element, that atom can be of another element from one member to the next, as the one that binds comes first. Outside metals each face has its own zero, its vacuum level, so a change of binding energy between faces includes that of their potentials, and spectra wouldn't show it as it stands. Members can differ in their site and coverage, and their own records have the known errors."], "members": [{"member": "Zr(NMe₂)₄", "note": "1s of C in C6H18N3Zr, bonded to 3 H and N; its own record has a doubt; its sort is unchecked against measurements", "r²SCAN": 290.17, "HSE06": 290.21, "PBEsol": 290.1}, {"member": "ZrCp(NMe₂)₃", "note": "1s of C in C9H17N2Zr, bonded to H, 2 C and Zr; its sort is unchecked against measurements", "r²SCAN": 289.57, "HSE06": 289.71, "PBEsol": 289.61}], "agreement": {"margin": 0.1, "all methods": {"on_each_member's_sign": {"agree": 2, "disagree": 0}, "on_each_pair's_order": {"agree": 1, "disagree": 0}}, "HSE06 against r²SCAN": {"on_each_member's_sign": {"agree": 2, "disagree": 0}, "on_each_pair's_order": {"agree": 1, "disagree": 0}, "mean_difference": 0.09, "mean_absolute_difference_as_percent_of_the_mean_size": 0.0, "mean_absolute_difference_in_changes_between_members_as_percent_of_their_mean_size": 16.7}, "PBEsol against r²SCAN": {"on_each_member's_sign": {"agree": 2, "disagree": 0}, "on_each_pair's_order": {"agree": 1, "disagree": 0}, "mean_difference": -0.015, "mean_absolute_difference_as_percent_of_the_mean_size": 0.0, "mean_absolute_difference_in_changes_between_members_as_percent_of_their_mean_size": 18.3}}}, {"quantity": "shift from the substrate's own line, of a surface atom that the species has changed, in eV", "methods_and_checks": ["Plane-wave PAW DFT in VASP 6.6.1, as the difference of total energies with and without a core hole, corrected on a surface for the hole's periodic images. Each functional takes the same structure, which r²SCAN+rVV10 in our DFT code relaxed, mostly from a learned potential's proposal. Each element's binding energies are tied to one measured line, so the functionals' agreement on their size shows little, and it's their changes between members that test them. The runs have a frozen core, and on our test molecules r²SCAN's 2p shifts of Al, Si, P and S were on average 6 to 7% larger than all-electron PySCF's, by up to 0.6 eV, and some metals' were off by as large a share or more. A small shift whose initial- and final-state parts nearly cancel can be off by a larger one. A member with unlike atoms of an element gives the sort that its note names. Unless the quantity names an element, that atom can be of another element from one member to the next, as the one that binds comes first. Outside metals each face has its own zero, its vacuum level, so a change of binding energy between faces includes that of their potentials, and spectra wouldn't show it as it stands. Members can differ in their site and coverage, and their own records have the known errors."], "members": [{"member": "Zr(NMe₂)₄", "note": "1s of surface O bonded to Ta, and to Zr of the species; its own record has a doubt; its sort is unchecked against measurements", "r²SCAN": -0.59, "HSE06": -0.66, "PBEsol": -0.6}, {"member": "ZrCp(NMe₂)₃", "note": "1s of surface O bonded to Ta, and to Zr of the species; its sort is unchecked against measurements", "r²SCAN": 0.3, "HSE06": 0.25, "PBEsol": 0.23}], "agreement": {"margin": 0.1, "all methods": {"on_each_member's_sign": {"agree": 2, "disagree": 0}, "on_each_pair's_order": {"agree": 1, "disagree": 0}}, "HSE06 against r²SCAN": {"on_each_member's_sign": {"agree": 2, "disagree": 0}, "on_each_pair's_order": {"agree": 1, "disagree": 0}, "mean_difference": -0.06, "mean_absolute_difference_as_percent_of_the_mean_size": 13.5, "mean_absolute_difference_in_changes_between_members_as_percent_of_their_mean_size": 2.2}, "PBEsol against r²SCAN": {"on_each_member's_sign": {"agree": 2, "disagree": 0}, "on_each_pair's_order": {"agree": 1, "disagree": 0}, "mean_difference": -0.04, "mean_absolute_difference_as_percent_of_the_mean_size": 9.0, "mean_absolute_difference_in_changes_between_members_as_percent_of_their_mean_size": 6.7}}}]}